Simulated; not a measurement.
{"formula": "MgHgS2", "space_group": "R3m", "property": "Seebeck coefficient against doping and temperature", "of": {"carriers": "electrons"}, "method": {"name": "Boltzmann equation at a constant relaxation time, on r²SCAN's bands with spin–orbit coupling", "program": "The DFT code and BoltzTraP2 26.3.1", "known_error": "In our only tests with gaps over 1 eV in r²SCAN, on three oxides and TiCoSb, whose gaps reach 2.2 eV, it fell short of all 14 measured coefficients, typically by a third."}, "notes": ["BoltzTraP2 interpolated the bands from 225 k-points that symmetry leaves distinct, and misses further points near the edges by about 1 meV.", "Each mass is that of one parabolic band with as many electrons and the same conductivity or Seebeck coefficient.", "The values without an axis are for grains of all orientations side by side.", "While one sign of carrier conducts, the coefficient depends on how the relaxation time changes with energy, and not on its length. The second set of values has scattering in proportion to the density of states, which in doped crystals missed measurements by more, nearly always falling short, and sometimes had the wrong sign.", "The highest power factor is sought among the dopings of 10¹⁷ to 10²¹ per cm³ that give the coefficient the carriers' own sign, and leave the Fermi level within 0.5 eV of the gap.", "Doping only moves the Fermi level in the static crystal's bands, which is crude at 10²¹ per cm³. Phonon drag and polarons are left out, and whether the crystal can be so doped or so heated isn't calculated."], "caution": "Some of these results are doubtful; see the notes after them.", "structure": {"cell": {"a": 4.107, "c": 19.958}, "sites": [["Mg", "3a", 0, 0, 0], ["Hg", "3a", 0, 0, 0.4967], ["S", "3a", 0, 0, 0.3685], ["S", "3a", 0, 0, 0.8772]], "relaxed_in": "r²SCAN", "starting_structure": "a calculated one from the Alexandria database"}, "values": {"net_doping_per_cm3": [1e+18, 1e+19, 1e+20, 1e+21], "seebeck_coefficient_microvolt_per_K": {"300 K": [-254, -95, -27, null], "600 K": [-346, -165, -53, null], "900 K": [-403, -215, -79, null]}, "seebeck_coefficient_with_scattering_by_density_of_states_microvolt_per_K": {"300 K": [-203, -57, -7, null], "600 K": [-288, -112, -16, null], "900 K": [-340, -154, -28, null]}, "seebeck_coefficient_by_axis_microvolt_per_K": {"a": {"300 K": [-254, -95, -27, null], "600 K": [-346, -164, -53, null], "900 K": [-402, -215, -79, null]}, "c": {"300 K": [-255, -96, -27, null], "600 K": [-347, -166, -53, null], "900 K": [-404, -216, -79, null]}}, "conductivity_over_relaxation_time_1e18_per_ohm_m_s": {"300 K": [0.18, 1.6, 11, null], "600 K": [0.16, 1.5, 11, null], "900 K": [0.15, 1.4, 11, null]}, "conductivity_over_relaxation_time_by_axis_1e18_per_ohm_m_s": {"a": {"300 K": [0.19, 1.8, 12, null], "600 K": [0.18, 1.7, 12, null], "900 K": [0.16, 1.5, 12, null]}, "c": {"300 K": [0.14, 1.3, 9.1, null], "600 K": [0.13, 1.2, 9.0, null], "900 K": [0.12, 1.1, 8.7, null]}}, "undoped_seebeck_coefficient_microvolt_per_K": {"600 K": -656, "900 K": -428}, "undoped_seebeck_coefficient_with_scattering_by_density_of_states_microvolt_per_K": {"600 K": -903, "900 K": -594}, "undoped_seebeck_coefficient_by_axis_microvolt_per_K": {"a": {"600 K": -578, "900 K": -368}, "c": {"600 K": -913, "900 K": -624}}, "undoped_conductivity_over_relaxation_time_1e18_per_ohm_m_s": {"600 K": 0.00013, "900 K": 0.0083}, "undoped_conductivity_over_relaxation_time_by_axis_1e18_per_ohm_m_s": {"a": {"600 K": 0.00015, "900 K": 0.0096}, "c": {"600 K": 9.1e-05, "900 K": 0.0058}}, "undoped_carriers_of_each_sign_per_cm3": {"600 K": 700000000000000.0, "900 K": 4.8e+16}, "fermi_level_above_the_conduction_band_bottom_eV": {"300 K": [0.0, 0.1, 0.4, null], "600 K": [-0.08, 0.07, 0.39, null], "900 K": [-0.17, 0.03, 0.37, null]}, "conductivity_mass_in_electron_masses": {"300 K": [0.16, 0.17, 0.25, null], "600 K": [0.18, 0.19, 0.25, null], "900 K": [0.19, 0.2, 0.26, null]}, "seebeck_mass_in_electron_masses": {"300 K": [0.15, 0.16, 0.19, null], "600 K": [0.16, 0.16, 0.19, null], "900 K": [0.17, 0.17, 0.2, null]}, "highest_power_factor_over_relaxation_time_1e10_W_per_m_K2_s": {"300 K": 1.5, "600 K": 4.2, "900 K": 7.6}, "doping_at_that_power_factor_per_cm3": {"300 K": 5e+18, "600 K": 2e+19, "900 K": 3e+19}, "seebeck_coefficient_at_that_power_factor_microvolt_per_K": {"300 K": -132, "600 K": -135, "900 K": -134}, "gap_of_these_bands_eV": 1.1}, "ground_state": {"method": "r²SCAN", "program": "dft", "energy_above_hull_meV_per_atom": 40, "magnetic_order": "none"}, "notes_on_the_results": {"notes": ["The bands have a gap of 1.10 eV, against a gap of 1.13 eV without spin–orbit coupling.", "Within 0.3 eV of their bottom, the conduction bands have minima at Γ (one valley).", "The undoped values hang on the gap, and the coefficient above all on the assumption that electrons and holes have the same relaxation time. At 600 and 900 K they hold only for a perfect crystal, since a real one's defects can outnumber so few carriers. At 600 K the coefficient can be tens of μV/K off, since the sums count no state over 18 kT from the Fermi level. At 300 K the gap is too wide for the sums to give them.", "A null Seebeck coefficient at one doping is where the Fermi level would lie over 0.5 eV beyond the gap, which wasn't calculated.", "The remaining notes are on the crystal's structure and ground state.", "Another structure of this formula, one from Alexandria in space group Pna2_1, lies 5 meV per atom below the crystal.", "Without spin–orbit coupling, a narrow gap in r²SCAN of a compound of Sb, Te, Hg or Tl can be too wide as well as too narrow."]}, "run_times": {"this_property": ["r²SCAN+SOC single point with band energies, 3 runs (4 atoms, 108 k-points): from 9 s (bands at 8 k-points) to 15 s (bands at 81 k-points) on 4 vCPUs (AMD EPYC), summing to 37 s.", "r²SCAN+SOC single point with band energies (4 atoms, 108 k-points, bands at 102 k-points): 9 s on 16 vCPUs (AMD EPYC).", "BoltzTraP2, band interpolation and Boltzmann transport (4 atoms, 8 bands, 225 irreducible k-points): 21 s on 4 vCPUs (AMD EPYC).", "BoltzTraP2, band interpolation and search for valleys (4 atoms, 8 bands, 225 irreducible k-points): 21 s on 4 vCPUs (AMD EPYC).", "Together these used 7.7 vCPU-minutes."]}}